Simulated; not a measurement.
{"formula": "Na2Ca3Si3O10", "space_group": "C2/c", "property": "effective masses", "method": {"name": "r²SCAN without spin–orbit coupling or phonons, as the bare bands' conductivity masses, averaged over each edge's carriers at 300 K", "program": "The DFT code and BoltzTraP2 26.3.1", "known_error": "We have no test on bands as narrow as its holes', whose masses depend strongly on the functional, and whose real carriers often hop as small polarons, while in our tests the electrons' masses of 12 semiconductors were 8% off HSE06's."}, "notes": ["A carrier's mass is the harmonic mean over directions.", "The distance to the next band is the least at one k-point, among the states within 0.1 eV of the edge.", "A density-of-states mass gives the effective density of states at 300 K, and can lie under the conductivity mass where a band isn't parabolic.", "Values are capped at 50 mₑ. A heavier mass is only rough, and the interpolation's noise can make it far too light.", "Coordinates of k are in the reciprocal axes of the conventional cell.", "The remaining notes are on the crystal's structure and ground state.", "The gap in r²SCAN is typically 20 to 30% too narrow, by our tests."], "values": {"electron_mass_mₑ": 0.5, "electron_masses_by_direction_mₑ": {"at 14° from a": 0.47, "at 14° from the normal to the ab plane": 0.5, "along b": 0.53}, "electron_density_of_states_mass_mₑ": 0.49, "effective_density_of_conduction_states_at_300_K_per_cm3": 8.6e+18, "conduction_bottom_at": "Γ", "distance_to_the_next_conduction_band_eV": 1.12, "hole_mass_mₑ": 31, "hole_masses_by_direction_mₑ": {"at 15° from c": 22, "along b": 25, "at 15° from the normal to the bc plane": "over 50"}, "hole_density_of_states_mass_mₑ": 17, "effective_density_of_valence_states_at_300_K_per_cm3": 1.7e+21, "valence_top_at": "zone-boundary point k = (0.5, 0.5, 0)", "distance_to_the_next_valence_band_eV": 0.0}, "structure": {"cell": {"a": 16.286, "b": 5.134, "c": 11.315, "beta": 93.16}, "sites": [["Na", "8f", 0.0441, 0.232, 0.9656], ["Ca", "4c", 0.25, 0.25, 0], ["Ca", "8f", 0.1519, 0.2363, 0.7074], ["Si", "4e", 0, 0.2042, 0.25], ["Si", "8f", 0.1512, 0.312, 0.3964], ["O", "8f", 0.043, 0.0366, 0.1507], ["O", "8f", 0.0677, 0.4146, 0.314], ["O", "8f", 0.1413, 0.4392, 0.5261], ["O", "8f", 0.1554, -0.0004, 0.3909], ["O", "8f", 0.227, 0.4635, 0.3375]], "relaxed_in": "r²SCAN", "starting_structure": "a measured one from the Crystallography Open Database"}, "ground_state": {"method": "r²SCAN", "program": "dft", "energy_above_hull_meV_per_atom": 0, "magnetic_order": "none"}, "notes_on_the_results": {"notes": ["Holes, whose edge lies at the zone-boundary point k = (0.5, 0.5, 0): 22.4 mₑ at 15° from c, 24.9 along b and 78 at 15° from the normal to the bc plane, with a harmonic mean of 30.7. Their density-of-states mass, with all bands and valleys, is 16.6 mₑ. At the edge's own wavevector, the next band lies 0.07 eV lower. Among the states within 0.1 eV of the edge, that vertical distance falls to zero."]}, "run_times": {"this_property": ["r²SCAN single point with band energies, 5 runs (36 atoms, 24 k-points): from 19 s (bands at 36 k-points) to 83 s (bands at 320 k-points) on 16 vCPUs (AMD EPYC), summing to 3.9 min.", "BoltzTraP2, band interpolation and Boltzmann transport (36 atoms, 10 bands, 381 irreducible k-points): 9 s on 4 vCPUs (AMD EPYC).", "Together these used 63 vCPU-minutes."]}}